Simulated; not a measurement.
{"formula": "Sn2SeS", "space_group": "P2_1/m", "property": "effective masses", "method": {"name": "r²SCAN+rVV10 without spin–orbit coupling or phonons, as the bare bands' conductivity masses, averaged over each edge's carriers at 300 K", "program": "The DFT code and BoltzTraP2 26.3.1", "known_error": "In our tests against HSE06 with spin–orbit coupling, r²SCAN's mean masses were 8% off for the electrons of 12 semiconductors and 13% off for the holes of nine, which were mostly too light."}, "notes": ["The layers lie in the ab plane.", "A carrier's mass is the harmonic mean over directions.", "The distance to the next band is the least at one k-point, among the states within 0.1 eV of the edge.", "Coordinates of k are in the reciprocal axes of the conventional cell."], "caution": "The crystal's structure or ground state is in some doubt; see the notes after the results.", "values": {"electron_mass_mₑ": 0.29, "electron_masses_by_direction_mₑ": {"along b": 0.22, "at 4° from a": 0.23, "at 4° from the normal to the ab plane": 0.59}, "electron_mass_within_layers_mₑ": 0.23, "electron_density_of_states_mass_mₑ": 0.52, "effective_density_of_conduction_states_at_300_K_per_cm3": 9.4e+18, "conduction_bottom_at": "near k = (0, 0.33, 0)", "distance_to_the_next_conduction_band_eV": 0.69, "hole_mass_mₑ": 0.38, "hole_masses_by_direction_mₑ": {"along b": 0.21, "at 12° from the normal to the bc plane": 0.38, "at 12° from c": 2.1}, "hole_mass_within_layers_mₑ": 0.27, "hole_density_of_states_mass_mₑ": 0.53, "effective_density_of_valence_states_at_300_K_per_cm3": 9.7e+18, "valence_top_at": "zone-boundary point k = (0.5, 0, −0.5)", "distance_to_the_next_valence_band_eV": 0.24}, "structure": {"cell": {"a": 4.536, "b": 4.039, "c": 11.308, "beta": 90.18}, "sites": [["Sn", "2e", 0.1095, 0.25, 0.3748], ["Sn", "2e", 0.3598, 0.25, 0.8895], ["Se", "2e", 0.4822, 0.25, 0.6506], ["S", "2e", 0.011, 0.25, 0.1445]], "relaxed_in": "r²SCAN+rVV10", "starting_structure": "a calculated one from the Open Quantum Materials Database"}, "ground_state": {"method": "r²SCAN+rVV10", "program": "dft", "energy_above_hull_meV_per_atom": 4, "magnetic_order": "none"}, "notes_on_the_results": {"notes": ["The remaining notes are on the crystal's structure and ground state.", "At its size, the gap in r²SCAN+rVV10 is typically 20 to 40% too narrow, by our tests, and can be under half the real one."]}, "run_times": {"this_property": ["r²SCAN+rVV10 single point with band energies, 5 runs (8 atoms, 100 k-points): from 7 s (bands at 75 k-points) to 13 s (bands at 286 k-points) on 16 vCPUs (AMD EPYC), summing to 50 s.", "r²SCAN+rVV10 single point with band energies (8 atoms, 100 k-points, bands at 31 k-points): 12 s on 4 vCPUs (AMD EPYC).", "BoltzTraP2, band interpolation and Boltzmann transport (8 atoms, 4 bands, 608 irreducible k-points): 27 s on 4 vCPUs (AMD EPYC).", "Together these used 16 vCPU-minutes."]}}